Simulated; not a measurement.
{"formula": "CaPt2Zn", "space_group": "R-3m", "property": "relaxed structure and formation energy", "method": {"name": "r²SCAN", "program": "our DFT code", "known_error": "On alloys and other crystals with few anions or none in our tests, it missed measured formation enthalpies by 0.05 eV per atom and volumes by 1.5% on average. Its competing phases and elements may have used any of our builds. Put on one zero, their energies agreed within 0.13 meV per atom in nine of ten, but about one magnetic run in fifty ended in another state."}, "notes": ["A learned potential took the relaxation's first steps, and DFT finished it. No distortion of lower symmetry was looked for, except any that an order of spins or orbitals brings, so the crystal may be unstable against one.", "The values with spin–orbit coupling rest on a further run, with no atom moved. All the others leave it out. In our tests on six compounds, our DFT code and VASP differed by 0.01 eV per atom on average in the coupling's effect on the formation energy.", "The hull is built from a list of measured and predicted phases of these elements, in the same method. Most of those were relaxed by a learned potential and then loosely by DFT, which in a few left the potential's cell as it was.", "In our tests the cohesive energies of 22 transition metals missed by 0.4 eV per atom on average, and a compound carries its elements' errors in proportion.", "The states at the Fermi level are averaged over about 0.1 eV.", "A label such as Ca1 counts that element's sites, in the structure's order.", "The formation energy is relative to fcc Ca, fcc Pt and hcp Zn.", "Our list of phases has no other structure of this formula, so none was compared."], "values": {"formation_energy_eV_per_atom": -0.917, "energy_above_hull_meV_per_atom": 0, "cohesive_energy_eV_per_atom": 4.65, "band_gap_eV": 0.0, "states_at_fermi_level_per_eV_per_atom": 0.33, "unenhanced_sommerfeld_coefficient_mJ_per_K2_per_mol_of_atoms": 0.77, "density_g_per_cm3": 11.47, "volume_Å3_per_atom": 17.93, "magnetic_order": "none", "formation_energy_with_spin_orbit_eV_per_atom": -0.891, "band_gap_with_spin_orbit_eV": 0.0, "states_at_fermi_level_with_spin_orbit_per_eV_per_atom": 0.34, "dimensions_of_bonding": 3, "is_polar": false, "nearest_neighbours_Å": {"Pt–Zn": 2.56, "Ca–Pt": 3.09, "Ca–Zn": 3.2}, "neighbours": {"Ca1": "6 Zn at 3.20 Å, 2 Ca at 3.37 Å and 12 Pt at 3.42 Å", "Ca2": "9 Pt (6 at 3.09 and 3 at 3.13 Å), 3 Zn at 3.27 Å and 4 Ca (1 at 3.37 and 3 at 3.47 Å)", "Pt": "3 Zn (1 at 2.56, 1 at 2.57 and 1 at 2.60 Å), 4 Pt (2 at 2.74 and 2 at 2.80 Å) and 5 Ca (2 at 3.09, 1 at 3.13 and 2 at 3.42 Å) [icosahedron]", "Zn1": "6 Pt at 2.60 Å and 6 Ca at 3.27 Å [icosahedron]", "Zn2": "6 Pt (3 at 2.56 and 3 at 2.57 Å), 3 Ca at 3.20 Å and 3 Zn at 3.20 Å"}, "lowest_mixture_of_other_formulas": [{"formula": "Ca2Pt3Zn", "space_group": "R-3m", "share_of_atoms": 0.75, "formation_energy_eV_per_atom": -0.984, "structure_is_from": "Alexandria"}, {"formula": "PtZn", "space_group": "P4/mmm", "share_of_atoms": 0.25, "formation_energy_eV_per_atom": -0.632, "structure_is_from": "the Materials Project"}], "energy_above_that_mixture_meV_per_atom": -21}, "structure": {"cell": {"a": 5.546, "c": 24.24}, "sites": [["Ca", "3a", 0, 0, 0], ["Ca", "6c", 0, 0, 0.1392], ["Pt", "18h", 0.1649, 0.8351, 0.2507], ["Zn", "3b", 0, 0, 0.5], ["Zn", "6c", 0, 0, 0.3338]], "relaxed_in": "r²SCAN", "before_relaxation": {"source": "a guess, made by putting other elements into another crystal's structure, and relaxing or resizing it with learned potentials", "space_group": "R-3m", "cell": {"a": 5.546, "c": 24.316}, "sites": [["Ca", "3a", 0, 0, 0], ["Ca", "6c", 0, 0, 0.1399], ["Pt", "18h", 0.1652, 0.8348, 0.2506], ["Zn", "3b", 0, 0, 0.5], ["Zn", "6c", 0, 0, 0.3339]]}}, "notes_on_the_results": {"notes": ["The relaxed crystal is itself among the listed phases, one built by analogy with a form of CaPdPt₂.", "No lower state came from starting with parallel spins."]}, "run_times": {"relaxation_and_ground_state": ["The learned potential PET-MAD, first guess at the structure, which DFT may not use (12 atoms): 17 s on 4 vCPUs (AMD EPYC).", "Our DFT code, r²SCAN single point, 5 runs (12 atoms): from 13 s (49 k-points, spin-polarised) to 30 s (196 k-points, spin-polarised, light settings) on 4 vCPUs, summing to 91 s.", "Our DFT code, r²SCAN relaxation (12 atoms, 196 k-points, 4 steps): 8 s on 16 vCPUs (AMD EPYC).", "Our DFT code, r²SCAN single point with band energies (12 atoms, 196 k-points, bands at 150 k-points): 16 s on 16 vCPUs (AMD EPYC).", "Our DFT code, r²SCAN single point with density of states (12 atoms, 108 k-points, 864-point k-mesh for the density of states): 10 s on 16 vCPUs (AMD EPYC).", "Our DFT code, r²SCAN+SOC single point with density of states (12 atoms, 108 k-points, 864-point k-mesh for the density of states): 27 s on 16 vCPUs (AMD EPYC).", "Together these used 23 vCPU-minutes."]}}